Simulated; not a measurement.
{"formula": "BeI2", "space_group": "I4_1/acd", "property": "relaxed structure and ground state", "method": {"name": "HSEsol", "program": "dft", "in_general": "The crystal is relaxed with density functional theory in a plane-wave PAW code, using HSEsol, a hybrid of PBEsol with a quarter of exact exchange at short range, with spin. DFT starts from a learned potential's guess (PET-MAD or PET-OMat) where that lies near the starting structure, and from the starting structure too where the guess goes far. A few collinear magnetic orders are tried wherever a moment survives, and the relaxation keeps the starting symmetry unless such an order lowers it. All this is at 0 K, for perfectly ordered crystals, without zero-point energy, spin–orbit coupling, a Hubbard U or long-range dispersion forces. Here r²SCAN relaxes each crystal first and searches its magnetic orders. HSEsol then relaxes it again on a coarser k-mesh, and its energy is corrected to the usual mesh by the change that r²SCAN shows between the two. In HSE06, where we tested it, that leaves an error of about 2 meV per atom in an insulator, and up to 20 in a metal. Where both functionals give a crystal no moments and a gap of over 0.15 eV, and r²SCAN shows that the coarser mesh displaces its structure, that is corrected in the same way.", "caveats": ["Spin–orbit coupling, which is left out, may narrow this gap. In our tests on 207 iodides, pooled over methods from PBE and r²SCAN to hybrids and G₀W₀, it took 0.2 eV off the gap in the median, and up to 0.5.", "HSEsol keeps HSE06's screening length, which HSE06's authors chose partly by its agreement with 13 solids' measured band gaps, and this crystal may have been among them."]}, "values": {"volume_Å3_per_atom": 34.29, "density_g_per_cm3": 4.24, "formation_energy_eV_per_atom": -0.68, "band_gap_eV": 5.01, "least_direct_gap_eV": 5.01, "magnetic_order": "none"}, "structure": {"origin_choice": 2, "cell": {"a": 12.536, "c": 20.946}, "sites": [["Be", "32g", 0.0859, 0.1259, 0.3112], ["I", "16d", 0, 0.25, 0.0091], ["I", "16e", 0.1889, 0, 0.25], ["I", "32g", 0.0378, 0.0296, 0.8755]], "relaxed_in": "HSEsol", "starting_structure": "a measured one from the Crystallography Open Database", "before_relaxation": {"space_group": "I4_1/acd", "origin_choice": 2, "cell": {"a": 12.19, "c": 21.325}, "sites": [["Be", "32g", 0.094, 0.127, 0.3118], ["I", "16d", 0, 0.25, 0.0073], ["I", "16e", 0.2057, 0, 0.25], ["I", "32g", 0.0277, 0.0202, 0.8757]]}}, "measured": ["Measured at an unlisted temperature: a = 12.190 Å and c = 21.325 Å (Zhurnal Neorganicheskoi Khimii 45, 1619, 2000; COD 1526855). The relaxed volume is 3.9% larger. In the measured cell, the relaxed fractional coordinates put every atom within 0.21 Å of its measured place."], "notes_on_the_results": {"notes": ["Relaxed BeI₂: space group I4_1/acd, 48 atoms in the primitive cell, 34.29 Å³ per atom, 4.24 g/cm³", "Neighbours: Be has 4 I (1 at 2.38, 2 at 2.40 and 1 at 2.41 Å) [BeI₄ tetrahedron, angles 102 to 113°]. I1 has 2 Be at 2.40 Å (104° apart). I2 has 2 Be at 2.41 Å (115° apart). I3 has 2 Be at 2.38 and 2.40 Å (104° apart). The shortest Be–Be distance is 3.78 Å.", "Formation energy: −0.680 eV per atom, from hcp Be (space group P6_3/mmc) and solid I₂ (space group Cmce).", "Magnetism: no moments.", "r²SCAN had relaxed the crystal to 35.68 Å³ per atom.", "Band gap (HSEsol): 5.01 eV, direct, at Γ. Spin–orbit coupling, which is left out, may narrow this gap. In our tests on 207 iodides, pooled over methods from PBE and r²SCAN to hybrids and G₀W₀, it took 0.2 eV off the gap in the median, and up to 0.5. On this structure r²SCAN's gap is 4.60 eV, and direct."]}, "run_times": {"this_calculation": ["The learned potential PET-MAD, first guess at the structure, which DFT may not use (48 atoms): 15 s on 4 vCPUs (AMD EPYC).", "r²SCAN single point, 2 runs (48 atoms): 15 s (3×3×3 k-mesh) and 21 s (2×2×2 k-mesh, spin-polarised) on 16 vCPUs (AMD EPYC).", "r²SCAN single point (48 atoms, 4 k-points): 85 s on 4 vCPUs (Intel Xeon).", "r²SCAN relaxation, 3 runs (48 atoms): from 14 s (2×2×2 k-mesh, 2 steps) to 26 s (2×2×2 k-mesh, 5 steps) on 16 vCPUs (AMD EPYC), summing to 61 s.", "HSEsol relaxation (48 atoms, 4 k-points, 5 steps): 2.3 h on 32 vCPUs (Intel Xeon).", "r²SCAN single point with band energies, 2 runs (48 atoms, 2×2×2 k-mesh): 17 s (bands at 6 k-points) and 80 s (bands at 15 k-points) on 16 vCPUs.", "HSEsol single point (48 atoms, 4 k-points): 7.5 min on 32 vCPUs (AMD EPYC).", "Together these used 80 vCPU-hours."]}}